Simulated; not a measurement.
{"formula": "Ba3Mg2", "space_group": "P-3m1", "property": "Bader charges", "method": {"name": "r²SCAN, with Bader's analysis of the density", "program": "our DFT code", "known_error": "In our tests on over 100 crystals, our DFT code's and VASP's mean charges of an element differed by 0.01 e in the median, and by about 0.3 e at most, in perchlorates, where our DFT code's match a calculation with all the electrons."}, "notes": ["A Bader charge is not an oxidation state: in a salt it's usually smaller, and in an alloy it also counts how the atoms share the space.", "Our own script averages the atoms' charges, and gives any maximum of the density on a bond between two like atoms of a non-metal or metalloid to those atoms.", "Electrons between the atoms, as in an electride, count as an atom's unless the density has a maximum there."], "caution": "The crystal's structure or ground state is in some doubt; see the notes after the results.", "values": {"mean_charges_e": {"Ba": 0.84, "Mg": -1.26}, "mean_basin_volumes_Å3": {"Ba": 43.8, "Mg": 58.1}}, "structure": {"cell": {"a": 6.134, "c": 7.592}, "sites": [["Ba", "1a", 0, 0, 0], ["Ba", "2d", "1/3", "2/3", 0.3424], ["Mg", "2d", "1/3", "2/3", 0.8671]], "relaxed_in": "r²SCAN", "starting_structure": "a calculated one from the Alexandria database"}, "ground_state": {"method": "r²SCAN", "program": "our DFT code", "energy_above_hull_meV_per_atom": 79, "magnetic_order": "ferromagnetic", "kind_of_order_is_decided_in_this_method": false}, "notes_on_the_results": {"notes": ["The remaining notes are on the crystal's structure and ground state.", "Another structure of this formula, one from Alexandria in space group P4/mmm, lies 58 meV per atom below the crystal.", "The magnetic order is undecided, since a rougher run with opposed spins, which are slight within the atomic spheres, ended near or below parallel spins and wasn't followed up. DFT often gives a metal weak moments that the real one lacks, so this one's may not be real."]}, "run_times": {"this_property": ["Our DFT code, r²SCAN single point with Bader charges (5 atoms, 448 k-points, spin-polarised): 56 s on 4 vCPUs (Intel Xeon)."]}}